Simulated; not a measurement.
{"formula": "LaPdAu", "space_group": "P-62m", "property": "optical response and colour of a metal", "method": {"name": "r²SCAN", "program": "dft", "known_error": "In our tests on 21 metals, its reflectance near 633 nm missed the measured one by 4 percentage points in the median, but by 19 to 28 in copper, TiN and AuAl₂, and in an earlier test by 38 in VN."}, "notes": ["The spectrum is that of independent particles, without local fields or spin–orbit coupling. The free electrons' damping isn't calculated, but taken as 0.1 eV. The transitions between bands are smeared by 0.1 eV, and their lifetimes, which would smooth peaks and dips, are left out.", "A reflectance is a flat surface's at normal incidence, and the colour is that of its mirror reflection in daylight. They and ε are means over polarisations. The film is free-standing and has that mean ε, and the sunlight is AM1.5G. The sphere is far smaller than the wavelength, and a value for a range is a mean over photon energy. The dip is the lowest clear local minimum from 390 to 750 nm, and its place is only rough.", "r²SCAN puts the filled d bands of Au too high, so any transitions from them begin too low, in a true metal by some tenths of an eV. r²SCAN misplaces the f levels of La, so the transitions from or to them are unreliable.", "The lowest plasmon is taken as the first energy at which ε₁ rises through zero with an ε₂ under 2, or under 5 if that zero is sharp. The strongest peak of energy loss can lie far higher. Over 8 eV ε₁ often grazes zero, so the plasmon can be many eV wide, and another zero could have counted. Its energy hasn't been tested against measurement."], "caution": "The crystal's structure or ground state is in some doubt; see the notes after the results.", "values": {"unscreened_plasma_energy_of_free_electrons_eV": 3.26, "least_unscreened_plasma_energy_over_polarisations_eV": 3.2, "polarisation_of_plasmon_and_onset": "none, as they are those of the mean ε", "lowest_plasmon_eV": 10.88, "interband_onset_eV": null, "reflectance_percent": {"450 nm": 41, "550 nm": 41, "633 nm": 48, "650 nm": 49}, "permittivity_at_633_nm": {"ε1": -1.1, "ε2": 12}, "dip_in_reflectance": {"wavelength_nm": 480, "reflectance_percent": 38}, "interband_ε2": {"0.5 eV": 45, "0.75 eV": 44, "1 eV": 34, "1.25 eV": 26, "1.5 eV": 18, "2 eV": 12, "3 eV": 14, "5 eV": 9.0}, "plasmonic_quality_−ε1/ε2_at_633_nm": 0.09, "colour_CIELAB": {"L*": 71, "a*": 6, "b*": 2, "C*": 6}, "sunlight_absorbed_by_an_opaque_piece_percent": 47, "daylight_through_a_10_nm_film_percent": 38, "width_of_hyperbolic_range_eV": 0.0, "absorption_of_a_small_sphere_in_water_um2_per_um3": {"400 to 700 nm": 17, "700 to 1350 nm": 6.7}, "mean_interband_ε2_from_800_to_2500_nm": 33}, "structure": {"cell": {"a": 7.786, "c": 3.862}, "sites": [["La", "3f", 0.3808, 0, 0], ["Pd", "1a", 0, 0, 0], ["Pd", "2d", "1/3", "2/3", 0.5], ["Au", "3g", 0.7265, 0, 0.5]], "relaxed_in": "r²SCAN", "starting_structure": "a guess, made by putting other elements into another crystal's structure, and relaxing or resizing it with learned potentials"}, "ground_state": {"method": "r²SCAN", "program": "dft", "energy_above_hull_meV_per_atom": 0, "magnetic_order": "none"}, "notes_on_the_results": {"notes": ["The free electrons' plasma energy is 3.26 eV (3.3 across c and 3.2 along c). The mean ε₁ first rises through zero at 2.04 eV, but with an ε₂ of 11 that is too damped to count as a plasmon. The lowest zero that is sharp, or has little loss, is the plasmon at 10.88 eV.", "Up to 8 eV, the mean ε₂ of the transitions between bands has a local peak of 14 at 3.0 eV. It is already over 1 at 0.3 eV, the lowest energy that is looked at, so no onset is given. A clear window, in which it stays under 1 just above the plasmon, is looked for only where the plasmon lies under 5 eV.", "At 633 nm, by axis, ε is −3.8 + 13i across c and 4.2 + 10i along c. Depending on the polarisation, it reflects 54% across c and 37% along c, a contrast of 17 points.", "The absorption of a small sphere of it in water has no strong, clear peak between 0.5 and 5 eV, but rises to 55 μm² per μm³ by 5 eV. The sphere's plasmon needs ε₁ near −3.5 and a small ε₂.", "From 1.63 eV to 2.23 eV, ε₁ is negative for one polarisation and positive for another, and that is the widest of several such stretches. But to count as hyperbolic it has to be larger in size than ε₂ in both, and no such range is 0.05 eV wide. Within that stretch it comes nearest at 1.91 eV, where ε is −4.1 + 14i across c and 3.1 + 9.9i along c.", "The remaining notes are on the crystal's structure and ground state.", "Learned potentials relaxed some other structures of this formula and put them higher, and DFT didn't calculate them, so one may still be lower."]}, "run_times": {"this_property": ["r²SCAN single point with independent-particle optics (9 atoms, 396 k-points, 183 bands, k·p interpolation between the k-points): 2.5 min on 4 vCPUs (AMD EPYC)."]}}